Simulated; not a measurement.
{"formula": "Na3CoPd3O8", "space_group": "C2/m", "property": "refractive index and optical absorption", "method": {"name": "r²SCAN+U by independent particles, moved to HSE06's gap, without excitons, local fields, phonons or spin–orbit coupling", "program": "dft", "known_error": "We have no test on magnets, and in our tests on 54 other crystals with direct gaps over 1.2 eV, it missed the refractive index measured below the gap by 3% on average."}, "notes": ["The onsets share the error of HSE06's gap. In our tests on 44 magnetic insulators of 3d metals, HSE06 missed the measured gap, mostly an edge of absorption, by 0.7 eV on average, and was usually too wide.", "The remaining notes are on the crystal's structure and ground state.", "r²SCAN+U can choose the wrong magnetic order, or give one to a crystal that really has none."], "caution": "Some of these results are doubtful; see the notes after them.", "values": {"refractive_index_at_long_wavelengths": 2.53, "electronic_permittivity": 6.42, "refractive_index_at_589_nm": 3.02, "refractive_index_at_589_nm_by_polarisation": {"nearly perpendicular to the ab plane": 2.39, "at 3° from b": 3.0, "at 4° from a": 3.58}, "birefringence_at_long_wavelengths": 0.572, "birefringence_at_589_nm": 1.188, "abbe_number": null, "onset_of_direct_absorption_at_1_per_μm_eV": 1.8, "onset_above_band_gap_eV": 0.17, "onset_of_direct_absorption_at_10_per_μm_eV": 2.28, "direct_absorption_at_589_nm_per_μm": 7.9, "efficiency_of_an_ideal_solar_cell_0.5_μm_thick_by_direct_absorption_percent": 24.7}, "structure": {"cell": {"a": 10.894, "b": 6.048, "c": 6.334, "beta": 123.19}, "sites": [["Na", "2a", 0, 0, 0], ["Na", "4e", 0.25, 0.25, 0], ["Co", "2c", 0, 0, 0.5], ["Pd", "2d", 0, 0.5, 0.5], ["Pd", "4f", 0.25, 0.25, 0.5], ["O", "4i", 0.2358, 0, 0.6984], ["O", "4i", 0.2476, 0, 0.2847], ["O", "8j", 0.028, 0.2527, 0.3134]], "relaxed_in": "r²SCAN+U (U = 2.3 eV on Co)", "starting_structure": "a calculated one from the Alexandria database"}, "ground_state": {"method": "r²SCAN+U", "program": "dft", "energy_above_hull_meV_per_atom": 62, "magnetic_order": "antiferromagnetic"}, "notes_on_the_results": {"notes": ["Every transition is moved up by 0.82 eV, which makes the least direct gap 1.63 eV, as in HSE06. That is also its band gap.", "The transition across r²SCAN+U's least direct gap is forbidden or nearly so: its Kane energy 2|p|²/m is under 0.01 eV. The first transition at that point whose mean Kane energy is 1 eV or more lies 2.56 eV higher.", "Some polarisation reaches 1 per μm at 1.78 eV, and at 1.86 eV all of them do, a spread of 0.08 eV. The first polarisation lies at 41° from a and the last at 18° from c, 70° apart.", "Up to 9 eV, the mean ε₂, smoothed by 0.1 eV, has peaks of 7.9 at 4.4 eV and 6.3 at 6.0 eV.", "Light of 589 nm lies above the direct gap, so the index there is the real part of a complex one, which we haven't tested and which can change fast with the wavelength. The mean index doesn't rise from 656 nm to 486, where it is 2.96 and 2.81, so it has no Abbe number.", "Sunlight (AM1.5G) offers 24.6 mA/cm² above the band gap of 1.63 eV, of which a film 500 nm thick on a mirror, with no reflection at its front, absorbs 20.2. With only the radiative loss of a perfect absorber with that gap, a film's efficiency would be 24.7%. That is as uncertain as the absorption near the edge.", "The shift exceeds the gap that it corrects, so the strength of the absorption near the edge is uncertain. Where that absorption is strong, the index is uncertain too, even at long wavelengths. In a magnet one shift for all transitions is crude, and those within an ion's own shell, which colour many such crystals, are missing. Its magnetic order, with its orbitals, has less symmetry than the given structure, and so adds to any difference between polarisations. Domains, or warmth, would average that part out.", "HSE06 can hold up moments and open a false gap in a compound of a 4d or 5d metal that is really a metal, as many ruthenates and molybdates are.", "The remaining notes are on the crystal's structure and ground state.", "The crystal has moments on Pd, which has no U, and in our tests on such compounds the gap in r²SCAN+U was typically a third of HSE06's."]}, "run_times": {"this_property": ["HSE06 single point with band energies (30 atoms, 24 k-points, bands at 5 k-points, spin-polarised): 6.3 min on 16 vCPUs (Intel Xeon).", "r²SCAN+U single point with independent-particle optics (30 atoms, 108 k-points, 266 bands, k·p interpolation between the k-points, spin-polarised): 5.0 min on 16 vCPUs (Intel Xeon).", "r²SCAN+U single point with independent-particle optics (30 atoms, 108 k-points, 1 k-point for the optics, 78 empty bands, spin-polarised): 10 min on 16 vCPUs (Intel Xeon).", "Together these used 5.7 vCPU-hours."]}}